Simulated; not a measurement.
{"series": "Core levels after adsorption of the compounds MF6 on bare Mo(110)", "what_changes": "the central atom M", "about": "These values are gathered from the members' own records, and the series may have further members that aren't given here. A pair of members is compared in the methods that have both. The methods disagree on it if two put it in opposite orders, each by more than any stated margin, and it's otherwise too close to tell if one is within that margin. Signs are counted likewise. A percentage is null where the mean size is within the margin. Agreement between methods doesn't show that they're right.", "quantities": [{"quantity": "shift of the named atom's line from the free molecule's, in eV", "methods_and_checks": ["Plane-wave PAW DFT in VASP 6.6.1, as the difference of total energies with and without a core hole, corrected on a surface for the hole's periodic images. Each functional takes the same structure, which r²SCAN+rVV10 in our DFT code relaxed, mostly from a learned potential's proposal. Each element's binding energies are tied to one measured line, so the functionals' agreement on their size shows little, and it's their changes between members that test them. The runs have a frozen core, and on our test molecules r²SCAN's 2p shifts of Al, Si, P and S were on average 6 to 7% larger than all-electron PySCF's, by up to 0.6 eV, and some metals' were off by as large a share or more. A small shift whose initial- and final-state parts nearly cancel can be off by a larger one. A member with unlike atoms of an element gives the sort that its note names. Unless the quantity names an element, that atom can be of another element from one member to the next, as the one that binds comes first. Outside metals each face has its own zero, its vacuum level, so a change of binding energy between faces includes that of their potentials, and spectra wouldn't show it as it stands. Members can differ in their site and coverage, and their own records have the known errors."], "members": [{"member": "MoF6", "note": "3d5/2 of Mo in MoF6, bonded to 6 F; counted from free MoF6's Mo bonded to 6 F; its own record has a doubt; its sort is unchecked against measurements", "r²SCAN": -9.16, "RPBE": -8.56, "PBEsol": -8.23}, {"member": "WF6", "note": "4f7/2 of W in WF6, bonded to 6 F, and to Mo of the surface; counted from free WF6's W bonded to 6 F; its own record has a doubt; its sort is unchecked against measurements", "r²SCAN": -7.73, "RPBE": -7.32, "PBEsol": -7.05}], "agreement": {"margin": 0.1, "all methods": {"on_each_member's_sign": {"agree": 2, "disagree": 0}, "on_each_pair's_order": {"agree": 1, "disagree": 0}}, "RPBE against r²SCAN": {"on_each_member's_sign": {"agree": 2, "disagree": 0}, "on_each_pair's_order": {"agree": 1, "disagree": 0}, "mean_difference": 0.505, "mean_absolute_difference_as_percent_of_the_mean_size": 6.0, "mean_absolute_difference_in_changes_between_members_as_percent_of_their_mean_size": 13.3}, "PBEsol against r²SCAN": {"on_each_member's_sign": {"agree": 2, "disagree": 0}, "on_each_pair's_order": {"agree": 1, "disagree": 0}, "mean_difference": 0.805, "mean_absolute_difference_as_percent_of_the_mean_size": 9.5, "mean_absolute_difference_in_changes_between_members_as_percent_of_their_mean_size": 17.5}}}, {"quantity": "F 1s binding energy from the Fermi level, in eV", "methods_and_checks": ["Plane-wave PAW DFT in VASP 6.6.1, as the difference of total energies with and without a core hole, corrected on a surface for the hole's periodic images. Each functional takes the same structure, which r²SCAN+rVV10 in our DFT code relaxed, mostly from a learned potential's proposal. Each element's binding energies are tied to one measured line, so the functionals' agreement on their size shows little, and it's their changes between members that test them. The runs have a frozen core, and on our test molecules r²SCAN's 2p shifts of Al, Si, P and S were on average 6 to 7% larger than all-electron PySCF's, by up to 0.6 eV, and some metals' were off by as large a share or more. A small shift whose initial- and final-state parts nearly cancel can be off by a larger one. A member with unlike atoms of an element gives the sort that its note names. Unless the quantity names an element, that atom can be of another element from one member to the next, as the one that binds comes first. Outside metals each face has its own zero, its vacuum level, so a change of binding energy between faces includes that of their potentials, and spectra wouldn't show it as it stands. Members can differ in their site and coverage, and their own records have the known errors."], "members": [{"member": "MoF6", "note": "1s of F in MoF6, bonded to Mo, and to Mo of the surface; the mean of 2 at 684.29 and 2 at 684.96 in r²SCAN; its sort is unchecked against measurements", "r²SCAN": 684.62, "RPBE": 684.56, "PBEsol": 684.7}, {"member": "WF6", "note": "1s of F in WF6, bonded to W, and to 2 Mo of the surface; its own record has a doubt; its sort is unchecked against measurements", "r²SCAN": 684.17, "RPBE": 684.12, "PBEsol": 684.26}], "agreement": {"margin": 0.1, "all methods": {"on_each_member's_sign": {"agree": 2, "disagree": 0}, "on_each_pair's_order": {"agree": 1, "disagree": 0}}, "RPBE against r²SCAN": {"on_each_member's_sign": {"agree": 2, "disagree": 0}, "on_each_pair's_order": {"agree": 1, "disagree": 0}, "mean_difference": -0.055, "mean_absolute_difference_as_percent_of_the_mean_size": 0.0, "mean_absolute_difference_in_changes_between_members_as_percent_of_their_mean_size": 2.2}, "PBEsol against r²SCAN": {"on_each_member's_sign": {"agree": 2, "disagree": 0}, "on_each_pair's_order": {"agree": 1, "disagree": 0}, "mean_difference": 0.085, "mean_absolute_difference_as_percent_of_the_mean_size": 0.0, "mean_absolute_difference_in_changes_between_members_as_percent_of_their_mean_size": 2.2}}}, {"quantity": "shift from the substrate's own line, of a surface atom that the species has changed, in eV", "methods_and_checks": ["Plane-wave PAW DFT in VASP 6.6.1, as the difference of total energies with and without a core hole, corrected on a surface for the hole's periodic images. Each functional takes the same structure, which r²SCAN+rVV10 in our DFT code relaxed, mostly from a learned potential's proposal. Each element's binding energies are tied to one measured line, so the functionals' agreement on their size shows little, and it's their changes between members that test them. The runs have a frozen core, and on our test molecules r²SCAN's 2p shifts of Al, Si, P and S were on average 6 to 7% larger than all-electron PySCF's, by up to 0.6 eV, and some metals' were off by as large a share or more. A small shift whose initial- and final-state parts nearly cancel can be off by a larger one. A member with unlike atoms of an element gives the sort that its note names. Unless the quantity names an element, that atom can be of another element from one member to the next, as the one that binds comes first. Outside metals each face has its own zero, its vacuum level, so a change of binding energy between faces includes that of their potentials, and spectra wouldn't show it as it stands. Members can differ in their site and coverage, and their own records have the known errors."], "members": [{"member": "MoF6", "note": "3d5/2 of surface Mo bonded to 10 Mo, and to F of the species; its sort is unchecked against measurements", "r²SCAN": -0.09, "RPBE": -0.1, "PBEsol": -0.08}, {"member": "WF6", "note": "3d5/2 of surface Mo bonded to 10 Mo, and to F of the species; its own record has a doubt; its sort is unchecked against measurements", "r²SCAN": 0.01, "RPBE": -0.01, "PBEsol": 0.0}], "agreement": {"margin": 0.1, "all methods": {"on_each_member's_sign": {"agree": 0, "disagree": 0, "too_close_to_tell": 2}, "on_each_pair's_order": {"agree": 0, "disagree": 0, "too_close_to_tell": 1}}, "RPBE against r²SCAN": {"on_each_member's_sign": {"agree": 0, "disagree": 0, "too_close_to_tell": 2}, "on_each_pair's_order": {"agree": 0, "disagree": 0, "too_close_to_tell": 1}, "mean_difference": -0.015, "mean_absolute_difference_as_percent_of_the_mean_size": null, "mean_absolute_difference_in_changes_between_members_as_percent_of_their_mean_size": null}, "PBEsol against r²SCAN": {"on_each_member's_sign": {"agree": 0, "disagree": 0, "too_close_to_tell": 2}, "on_each_pair's_order": {"agree": 0, "disagree": 0, "too_close_to_tell": 1}, "mean_difference": 0.0, "mean_absolute_difference_as_percent_of_the_mean_size": null, "mean_absolute_difference_in_changes_between_members_as_percent_of_their_mean_size": null}}}]}